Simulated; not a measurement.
{"formula": "Ba2NpMoO6", "space_group": "I4/m", "property": "band gap", "method": {"name": "HSE06, without phonons or spin–orbit coupling", "program": "dft", "known_error": "We have no test on such magnets, and in our tests on four magnetic dioxides of actinides HSE06 missed the measured gap by 0.3 eV on average."}, "notes": ["Whether the gap is direct is judged in the zone of the magnetic cell, which is twice as large as the crystal's primitive cell and folds its bands.", "Spin–orbit coupling, which is left out, splits a partly filled f shell, and may change this gap markedly.", "An atomic sphere holds only a third to three quarters of a 4d or 5d ion's spin.", "The remaining notes are on the crystal's structure and ground state.", "A partly filled 5f shell has several states in r²SCAN, and a calculation can end in one that is up to 0.1 eV per atom above the lowest, with another gap and another ranking of the magnetic orders.", "The ground state's moments on neptunium are the spins alone, without the orbital moments that spin–orbit coupling brings. The real moments on neptunium, and their order, may be quite different, or they may vanish.", "r²SCAN puts the filled 5f levels of neptunium too high and the empty ones too low, so the real gap may be much wider than r²SCAN's, as it was by 1.5 to 2 eV in our tests of three dioxides.", "r²SCAN+U can choose the wrong magnetic order, or give one to a crystal that really has none."], "caution": "Some of these results are doubtful; see the notes after them.", "structure": {"cell": {"a": 5.953, "c": 8.603}, "sites": [["Ba", "4d", 0, 0.5, 0.25], ["Np", "2a", 0, 0, 0], ["Mo", "2b", 0, 0, 0.5], ["O", "4e", 0, 0, 0.2539], ["O", "8h", 0.2215, 0.2783, 0]], "relaxed_in": "r²SCAN+U (U = 2.7 eV on Mo)", "starting_structure": "a calculated one, made by putting other elements into a structure from the Materials Project or the Crystallography Open Database and relaxing it with the learned potential PET-OMat"}, "values": {"band_gap_eV": 1.39, "gap_type": "indirect", "least_direct_gap_eV": 1.53, "band_gap_with_spin_orbit_eV": null, "sizes_of_the_largest_moments_within_atomic_spheres_μB": {"Np": 1.8, "Mo": 1.62}}, "ground_state": {"method": "r²SCAN+U", "program": "dft", "energy_above_hull_meV_per_atom": 0, "band_gap_eV": 0.94, "band_gap_with_spin_orbit_eV": 0.86, "magnetic_order": "antiferromagnetic"}, "notes_on_the_results": {"notes": ["HSE06 can hold up moments and open a false gap in a compound of a 4d or 5d metal that is really a metal, as many ruthenates and molybdates are.", "HSE06 with spin–orbit coupling isn't set up here for magnets. The change that the coupling makes in r²SCAN+U would leave a gap of 1.31 eV, but what it does to this partly filled shell there needn't hold in HSE06.", "The remaining notes are on the crystal's structure and ground state.", "In its magnetic order, a distortion strains the crystal by up to 0.4%, which is averaged out in the structure that is given."]}, "run_times": {"this_property": ["HSE06 single point with band energies, 2 runs (20 atoms, 30 k-points, bands at 6 k-points, spin-polarised): 11 to 12 min each on 16 vCPUs (Intel Xeon).", "PBEsol+U single point, 2 runs (20 atoms, 8 k-points, spin-polarised): 38 s to 1.8 min each on 4 vCPUs (Intel Xeon).", "PBEsol+U search for the lowest filling of the orbitals (20 atoms, 8 k-points, spin-polarised, light settings): 5.1 min on 4 vCPUs (AMD EPYC 9R45).", "Together these used 6.4 vCPU-hours."]}}